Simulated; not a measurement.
{"material": "rutile TiO₂ with 1 Mg for Ti and 1 O vacancy in 8 formula units, in the lowest arrangement found, as a (101) film clamped to the lattice of IrO₂", "wanted": "its permittivity, soft modes and gap, as a capacitor's dielectric", "series": ["rutile TiO₂ with 1 Mg for Ti and 1 O vacancy in 8 formula units, in the lowest arrangement found, as a (hkl) film clamped to the lattice of IrO₂: the film's plane changes", "rutile TiO₂ with 1 Mg for Ti and 1 O vacancy in 8 formula units, in the lowest arrangement found, as a (101) film clamped to the lattice of an electrode: the electrode changes"], "method": "Plane-wave PAW DFT in VASP 6.6.1 (a patched build, r10), at 0 K and without spin, in a neutral periodic cell, Ti₇MgO₁₅. It has a cutoff of 600 eV, mostly the GW potentials, a correction for Pulay stress, and 16 k-points, moved a quarter of a step off Γ. The learned potential PET-MAD relaxed all 5 distinct arrangements of the added and missing atoms, and the film keeps the stress-free cell's. It then searched for distortions from 33 shaken starts, and PBEsol relaxed its lowest minimum. The arrangements had two searches, of which the second and longer favoured symmetric ones, and replaced the first only if PBEsol put it 3 meV per formula unit lower. Each functional relaxed the atoms and the lattice itself, and went on downhill wherever a vibration at Γ was unstable, alone or with a strain, whose stiffness was taken from the learned potential. So only distortions with this cell's period were tried. The film is a bulk cell with no surfaces, which can stretch and shear out of its plane. Its strain is counted from the stress-free cell's lattice in the same functional, with the shear that its dopants' order gives it, and is positive in tension. The electrode gives only its lattice, which is relaxed in that functional without spin. The misfit is between the two crystals' lattices, each averaged to its ideal phase's symmetry. Force constants are by central differences: along all 66 directions in PBEsol, and along the soft and polar ones (13 in r²SCAN+rVV10 and 12 in the LDA) in the others, with PBEsol's between the rest. Optical permittivities and Born charges are by perturbation theory, which VASP doesn't have for meta-GGAs. So each permittivity that is labelled r²SCAN+rVV10 has that functional's structure and forces, but PBEsol's optical part and Born charges on that structure. For fields of 1 MV/cm, the atoms are relaxed at fixed strain under the field's forces on their zero-field Born charges, with the symmetry that the field leaves. Gaps are on a finer mesh through Γ. A hybrid's is for the r²SCAN+rVV10 structure, as PBEsol's gap there plus the hybrid's change from it on a coarse mesh. The dielectric-dependent hybrid is PBE0 with its share of exact exchange set to 1 over PBEsol's mean optical permittivity there.", "definitions": "Permittivities are relative and at fixed strain, for one domain with classical ions at 0 K, and have no part from moving walls, hopping defects or carriers. a, b and c are the conventional axes of the ideal rutile structure, as this cell deforms them. Where it shears them, values along a, b and c are along the three perpendicular directions that lie nearest to them. A mean is a third of the trace. A numerical range is for every force constant being 0.1 eV/Å² stiffer or softer, and a permittivity is given as over a value where a direction that carries a dipole is too flat to resolve. The permittivity between two fields is the change in electric displacement over the change in field, each applied to the relaxed cell. An axis's soft mode is the lowest transverse vibration that gives at least a tenth of the ions' permittivity along it, or else the one that gives most. Where several give about a tenth, a slight change in the forces can change which that is. Even with no strain, a film's plane can split equal vibrations, and so their share. A negative frequency is an imaginary one. A polar distortion is one that allows a polarisation which the ions on their ideal sites wouldn't, and may be only a dopant's off-centring. Shifts are from the nearest ideal sites, less the anions' mean shift. Their polarisation has no part from the electrons, and includes that of the atoms that move around a dopant or vacancy, which isn't ferroelectricity. Space groups hold within 0.012 Å, and coordinations are Hoppe's effective ones. A cell's framework is the bonds of the cations on Ti's sites, up to 1.3 times each one's mean length. The cell counts as its phase while it keeps most of the ideal framework's bonds, gains few others, and keeps roughly its shape, so it may be tilted, distorted, or rebuilt around a dopant.", "known_errors": ["Against measurements, where the first method is judged by marks that were set beforehand. In these checks alone, a cell with any polar distortion counts as having a 1/ε of 0, since none of the measured crystals is ferroelectric.", "1/ε of rutile, anatase, SnO₂ and GeO₂ at room temperature, in r²SCAN+rVV10, PBEsol and the LDA: 7 values are off by a mean 27%, 31% and 21%, or with signs −23%, −31% and −19% (mark 20%). That misses.", "1/ε of rutile, titanates and BaZrO₃ under 50 K, in r²SCAN+rVV10, PBEsol and the LDA: 6 values are off by a mean 32%, 49% and 31%, or with signs −27%, −49% and −2.7% (mark 20%). That misses.", "1/ε between undoped oxides or their axes, in r²SCAN+rVV10, PBEsol and the LDA: 20 changes are off by 23%, 24% and 26% of their mean size (mark 50%); the sign is right in 20, 20 and 20 of 20 (mark 80%). That passes. Scored again afterwards, with each polar cell's own permittivity: 20 changes are off by 24%, 26% and 26% of their mean size; the sign is right in 20, 19 and 20 of 20.", "1/ε with doping or alloying, in rutile, perovskites and MgO, where Al in rutile has only a sign, in r²SCAN+rVV10, PBEsol and the LDA: 7 changes are off by 132%, 122% and 136% of their mean size (mark 50%); the sign is right in 8, 5 and 7 of 10 (mark 80%). That misses. Scored again afterwards, with each polar cell's own permittivity: 7 changes are off by 62%, 72% and 63% of their mean size; the sign is right in 8, 6 and 7 of 10.", "Anatase's soft mode under strain, with no measurement on strained rutile, in r²SCAN+rVV10, PBEsol and the LDA: 3 changes are off by 113%, 121% and 62% of their mean size (mark 50%); the sign is right in 3, 3 and 3 of 3 (mark 100%). That misses.", "SrTiO₃'s permittivity between ±1 MV/cm at room temperature, from a fit that is probably extrapolated, and which of two directions in rutile a field lowers more, in r²SCAN+rVV10, PBEsol and the LDA: 1 value is off by 39%, 54% and 17%, or with signs 39%, 54% and 17% (mark 30%); the sign is right in 1, 1 and 1 of 1 (mark 100%). That misses.", "Undoped oxides' soft modes at room temperature, in r²SCAN+rVV10, PBEsol and the LDA: 11 values are off by a mean 17%, 27% and 15%, or with signs −14%, −27% and −9% (mark 15%). That misses.", "Lattice constants from rutile to RuO₂, IrO₂ and SnO₂, in r²SCAN+rVV10, PBEsol and the LDA: 6 changes are off by 10%, 17% and 16% of their mean size (mark 20%); the sign is right in 6, 6 and 6 of 6 (mark 100%). That passes.", "Undoped oxides' lattice constants at room temperature, in r²SCAN+rVV10, PBEsol and the LDA: 12 values are off by a mean 0.2%, 0.3% and 1.2%, or with signs −0.2%, −0.3% and −1.2% (mark 0.5%). That passes.", "Undoped oxides' optical permittivity, which for the first method is PBEsol's on its structure, in r²SCAN+rVV10, PBEsol and the LDA: 7 values are off by a mean 15%, 16% and 15%, or with signs 15%, 16% and 15% (mark 10%). That misses.", "Undoped oxides' gaps, mostly optical ones, in HSE06, the dielectric-dependent hybrid, r²SCAN+rVV10, PBEsol and the LDA: 18 values are off by a mean 8%, 6%, 29%, 42% and 40%, or with signs −2.6%, 3.0%, −29%, −42% and −40% (mark 10%); 11 changes are off by 38%, 20%, 38%, 48% and 43% of their mean size (mark 50%); the sign is right in 10, 11, 10, 9 and 10 of 11 (mark 80%). That passes.", "Undoped rutile TiO₂ is much too soft here. Its permittivity in r²SCAN+rVV10 is about 270 along a and 440 along c, against a measured 90 and 167 at room temperature, and 115 and 251 at 4 K (Samara and Peercy). So it probably turns polar too readily with strain or dopants. In PBEsol even the stress-free crystal distorts, by its vibration at (½, ½, ¼), which the real one doesn't.", "A ferroelectric cell's permittivity is that of one frozen domain. So a dopant or strain that makes it more polar can lower it here, and yet raise it at room temperature, by bringing the Curie point nearer. No such permittivity has a check against measurements.", "A finer k-mesh moved a soft mode's force constant by up to 0.1 eV/Å² in rutile, anatase and SrTiO₃, which is about 3% of a permittivity of 100, and 30% of one of 1,000. Equivalent axes can differ by as much. Four cases were repeated whole on finer meshes, which moved their gaps by under 1%.", "In the first 63 repeats in Quantum ESPRESSO, with other potentials, PBEsol's 1/ε differed by a median 3%. Soft crystals differed more: KTaO₃'s permittivity was about 330 here and 2,500 there, and BaO's 109 and 75.", "A doped cell is one arrangement, and not an average over them. So the arrangement, and the cell's shape, can decide the sign of a change, and of a trend with the share.", "The learned potential slightly favours polar forms. Of the first 135 cells that were searched again from another seed, two ended lower, by 1 and 4 meV per formula unit. "], "doubts": ["Some of these results are doubtful; see the notes after them."], "static_permittivity_normal_to_the_film": {"r²SCAN+rVV10": 79.0, "PBEsol": 96.4, "LDA": 71.2}, "static_permittivity_along_a_b_c": {"r²SCAN+rVV10": [67.5, 59.4, 87.5], "PBEsol": [75.2, 68.9, 116], "LDA": [62.3, 54.8, 78.2]}, "mean_static_permittivity": {"r²SCAN+rVV10": 71.4, "PBEsol": 86.8, "LDA": 65.1}, "principal_static_permittivities": {"r²SCAN+rVV10": [58.1, 67.4, 88.7], "PBEsol": [63.6, 78.6, 118], "LDA": [53.7, 62.4, 79.2]}, "optical_permittivity_along_a_b_c": {"PBEsol on the r²SCAN+rVV10 structure": [6.23, 6.04, 6.87], "PBEsol": [6.19, 6.02, 6.85], "LDA": [6.28, 6.08, 6.93]}, "normal to the film": {"static_permittivity's_numerical_range": {"r²SCAN+rVV10": [76.2, 82.2], "PBEsol": [92.0, 101], "LDA": [69.0, 73.6]}, "permittivity_between_fields_of_±1_MV_per_cm": {"r²SCAN+rVV10": 77.6, "PBEsol": 93.2, "LDA": 70.4}, "polarisation_gained_in_each_field_uC_per_cm2": {"r²SCAN+rVV10": [6.88, 6.69], "PBEsol": [8.45, 7.88], "LDA": [6.26, 6.03]}, "energy_stored_in_each_field_J_per_cm3": {"r²SCAN+rVV10": [3.41, 3.27], "PBEsol": [4.21, 3.78], "LDA": [3.12, 2.97]}}, "soft_mode_along_a_b_c_per_cm": {"r²SCAN+rVV10": [92, 225, 122], "PBEsol": [43, 43, 93], "LDA": [92, 124, 131]}, "its_share_of_the_ions'_permittivity": {"r²SCAN+rVV10": [0.16, 0.22, 0.24], "PBEsol": [0.14, 0.15, 0.21], "LDA": [0.14, 0.14, 0.5]}, "the_cell's_lowest_and_highest_optical_vibration_per_cm": {"PBEsol": [43, 848]}, "gap_eV": {"r²SCAN+rVV10": 2.57, "PBEsol": 2.2, "LDA": 2.18, "HSE06": 3.77, "dielectric-dependent hybrid": 3.64}, "dielectric-dependent_hybrid's_share_of_exact_exchange": 0.157, "space_group": {"r²SCAN+rVV10": "P1, whose arrangement is itself polar", "PBEsol": "P1, whose arrangement is itself polar", "LDA": "P1, whose arrangement is itself polar"}, "a_b_c_A": {"r²SCAN+rVV10": [4.631, 4.474, 2.995], "PBEsol": [4.64, 4.473, 2.989], "LDA": [4.603, 4.44, 2.964]}, "angles_deg": {"r²SCAN+rVV10": [90.0, 89.1, 88.6], "PBEsol": [90.0, 88.9, 88.5], "LDA": [90.0, 89.1, 88.6]}, "volume_per_formula_unit_A3": {"r²SCAN+rVV10": 31.01, "PBEsol": 31.0, "LDA": 30.28}, "mean_polar_shift_of_Ti_along_a_b_c_A": {"r²SCAN+rVV10": [0.0, 0.002, -0.089], "PBEsol": [-0.005, 0.004, -0.095], "LDA": [0.002, 0.005, -0.091]}, "polarisation_of_the_ions'_shifts_by_formal_charges_uC_per_cm2": {"r²SCAN+rVV10": 14.5, "PBEsol": 15.7, "LDA": 15.2}, "as_a_film": {"normal_along_a_b_c": [0.54, -0.01, 0.84], "electrode's_a_c_A": {"r²SCAN+rVV10": [4.474, 3.161], "PBEsol": [4.472, 3.154], "LDA": [4.44, 3.14]}, "strain_of_a_c_that_sets_the_plane_percent": {"r²SCAN+rVV10": [-2.72, 5.99], "PBEsol": [-2.97, 6.09], "LDA": [-2.74, 6.35]}, "mean_stress_in_the_plane_GPa": {"r²SCAN+rVV10": -4.0, "PBEsol": -4.3, "LDA": -3.8}, "energy_over_the_stress-free_cell_meV_per_formula_unit": {"r²SCAN+rVV10": 12.5, "PBEsol": 15.3, "LDA": 11.5}}, "what_explains_them_in_r²SCAN+rVV10": {"by_element": {"Mg": {"mean_bond_A": 1.98, "shortest_bond_A": 1.963, "coordination": 5.0, "largest_shift_A": 0.13, "mean_PBEsol_born_charge_along_a_b_c_e": [2.39, 2.34, 2.37]}, "Ti": {"mean_bond_A": 1.925, "shortest_bond_A": 1.753, "coordination": 5.5, "largest_shift_A": 0.39, "mean_PBEsol_born_charge_along_a_b_c_e": [5.7, 5.46, 6.43]}, "O": {"largest_shift_A": 0.19, "mean_PBEsol_born_charge_along_a_b_c_e": [-2.82, -2.71, -3.16]}}, "framework's_bonds": {"ideal": 45, "lost": 0, "new": 0}, "cations_on_the_sites_beside_each_anion_vacancy": ["Mg Ti Ti"], "valence_edge": {"over_the_mean_potential_at_the_oxygen_cores_eV": 122.61, "elements'_shares": {"O": 0.98}}, "conduction_edge": {"over_the_mean_potential_at_the_oxygen_cores_eV": 125.18, "elements'_shares": {"Ti": 0.94, "O": 0.06}}}, "changes": {"from": "rutile TiO₂ with 1 Mg for Ti and 1 O vacancy in 8 formula units, in the lowest arrangement found, stress-free", "1000 over the mean static permittivity": {"r²SCAN+rVV10": 1.3, "PBEsol": 1.9, "LDA": 1.2, "methods_agree_on_the_sign": "yes"}, "the gap, in eV": {"r²SCAN+rVV10": -0.01, "PBEsol": -0.01, "LDA": -0.01, "HSE06": -0.01, "dielectric-dependent hybrid": -0.01, "methods_agree_on_the_sign": "too close to tell"}}, "r²SCAN+rVV10_structure": {"cell_A": [[4.685, 4.525, -0.166], [4.57, -4.423, -0.17], [-4.939, -0.042, -5.813]], "fractional_positions": {"Mg": "0.3551 0.8622 0.7267", "Ti": "0.1222 0.6339 0.2649; 0.8930 0.3906 0.7795; 0.2347 0.2525 0.5068; 0.6217 0.1466 0.2943; 0.0606 0.0027 0.0005; 0.7386 0.7462 0.4942; 0.4969 0.4911 0.9880", "O": "0.3844 0.1784 0.7454; 0.3685 0.5656 0.7488; 0.0310 0.7452 0.4774; 0.4411 0.7334 0.4777; 0.1076 0.3115 0.2385; 0.1149 0.9265 0.2346; 0.1987 0.4915 0.9990; 0.8708 0.0705 0.7560; 0.8783 0.6866 0.7565; 0.5503 0.2628 0.5104; 0.9441 0.2470 0.5085; 0.6349 0.4162 0.2430; 0.3363 0.0091 0.0066; 0.6197 0.8239 0.2457; 0.8014 0.5059 0.9971"}}, "notes_on_the_results": {"doubts": ["The dopants have one of several orientations to the film, the same at every strain. In the stress-free cell, PBEsol's permittivity is 113 normal to this plane, and 113 to 133 over the planes that are equivalent without dopants or distortions.", "Since the film keeps the shear of its dopants' order, lengths in its plane differ by up to 1.0% in r²SCAN+rVV10 from those of an unsheared film on that electrode, whose permittivity could differ by tens of percent.", "In PBEsol and the LDA the cell is polar, so its permittivity may be a frozen ferroelectric's, and far from that at room temperature."]}, "run_times": ["a search with the learned potential PET-MAD, 3 runs (12 to 23 atoms): 35 to 100 s each on 16 vCPUs (AMD EPYC, Intel Xeon).", "a search with the learned potential PET-MAD (23 atoms): 130 s on 32 vCPUs (AMD EPYC).", "PBEsol relaxation in VASP, 7 runs (12 to 23 atoms): 210 to 376 s each on 16 vCPUs (AMD EPYC, Intel Xeon).", "PBEsol forces on displaced atoms in VASP, 16 runs (23 atoms): 739 to 1,179 s each on 16 vCPUs (AMD EPYC, Intel Xeon).", "r²SCAN+rVV10 relaxation in VASP, 4 runs (12 to 23 atoms): 604 to 1,300 s each on 16 vCPUs (AMD EPYC).", "PBEsol permittivity and Born charges by perturbation theory in VASP, 3 runs (23 atoms): 638 to 1,102 s each on 16 vCPUs (Intel Xeon).", "r²SCAN+rVV10 forces on displaced atoms in VASP, 12 runs (23 atoms): 580 to 1,053 s each on 16 vCPUs (AMD EPYC, Intel Xeon).", "r²SCAN+rVV10 relaxation under constant forces in VASP, 3 runs (23 atoms): 580 to 1,500 s each on 16 vCPUs (AMD EPYC, Intel Xeon).", "r²SCAN+rVV10 levels on a fine mesh in VASP (23 atoms): 329 s on 16 vCPUs (Intel Xeon).", "PBEsol relaxation under constant forces in VASP, 2 runs (23 atoms): 341 to 413 s each on 16 vCPUs (AMD EPYC, Intel Xeon).", "PBEsol levels on a fine mesh in VASP, 3 runs (23 atoms): 234 to 324 s each on 16 vCPUs (AMD EPYC).", "LDA relaxation in VASP, 3 runs (12 to 23 atoms): 499 to 546 s each on 16 vCPUs (AMD EPYC).", "LDA forces on displaced atoms in VASP, 5 runs (23 atoms): 117 to 830 s each on 16 vCPUs (AMD EPYC, Intel Xeon).", "LDA permittivity and Born charges by perturbation theory in VASP (23 atoms): 582 s on 16 vCPUs (Intel Xeon).", "LDA relaxation under constant forces in VASP, 2 runs (23 atoms): 219 to 229 s each on 16 vCPUs (AMD EPYC, Intel Xeon).", "LDA levels on a fine mesh in VASP (23 atoms): 285 s on 16 vCPUs (AMD EPYC).", "HSE06 single point in VASP, 2 runs (23 atoms): 557 to 850 s each on 32 vCPUs (AMD EPYC).", "dielectric-dependent hybrid single point in VASP (23 atoms): 515 s on 32 vCPUs (AMD EPYC)."]}